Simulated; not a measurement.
{"formula": "ThCN", "space_group": "C2/m", "property": "refractive index and optical absorption", "method": {"name": "r²SCAN by independent particles, moved to HSE06's gap, without excitons, local fields, phonons or spin–orbit coupling", "program": "dft", "known_error": "In our tests on 54 crystals with direct gaps over 1.2 eV, it missed the refractive index measured below the gap by 3% on average, while Abbe numbers were about a quarter too high, and absorption near the edge was often only half the measured."}, "notes": ["Local fields, which are strong in a molecule or a molecular ion, would lower the index most along its bonds, and can halve the birefringence.", "The onsets share the error of HSE06's gap. In our tests on 150 semiconductors to which it gave 1 to 4 eV, HSE06 missed the measured gap by 0.3 eV on average, and was up to about 1 eV too narrow in ionic ones.", "Coordinates of k are in the reciprocal axes of the conventional cell.", "The remaining notes are on the crystal's structure and ground state.", "The gap in r²SCAN is typically 20 to 30% too narrow, by our tests."], "caution": "Some of these results are doubtful; see the notes after them.", "values": {"refractive_index_at_long_wavelengths": 2.5, "electronic_permittivity": 6.26, "refractive_index_at_589_nm": 2.63, "refractive_index_at_589_nm_by_polarisation": {"along b": 2.55, "at 26° from a": 2.56, "at 21° from c": 2.78}, "birefringence_at_long_wavelengths": 0.188, "birefringence_at_589_nm": 0.227, "abbe_number": null, "onset_of_direct_absorption_at_1_per_μm_eV": 3.09, "onset_above_band_gap_eV": 0.7, "onset_of_direct_absorption_at_10_per_μm_eV": 3.93, "direct_absorption_at_589_nm_per_μm": 0, "efficiency_of_an_ideal_solar_cell_0.5_μm_thick_by_direct_absorption_percent": 3.0}, "structure": {"cell": {"a": 7.004, "b": 3.966, "c": 7.352, "beta": 94.67}, "sites": [["Th", "4i", 0.1811, 0, 0.1997], ["C", "4i", 0.4647, 0, 0.5756], ["N", "4i", 0.1543, 0, 0.8774]], "relaxed_in": "r²SCAN", "starting_structure": "a calculated one from the Materials Project"}, "ground_state": {"method": "r²SCAN", "program": "dft", "energy_above_hull_meV_per_atom": 30, "magnetic_order": "none"}, "notes_on_the_results": {"notes": ["Every transition is moved up by 0.74 eV, which makes the least direct gap 2.91 eV, as in HSE06. The band gap in HSE06 is 2.39 eV, and without phonons nothing is absorbed between the two.", "The transition across r²SCAN's least direct gap, at the zone-boundary point k = (0, 0, 0.5), is forbidden or nearly so: its Kane energy 2|p|²/m is under 0.01 eV. The first transition at that point whose mean Kane energy is 1 eV or more lies 1.84 eV higher.", "Some polarisation reaches 1 per μm at 3.01 eV, and at 3.19 eV all of them do, a spread of 0.18 eV. The first polarisation lies at 20° from a and the last along b, 90° apart.", "Up to 10 eV, the mean ε₂, smoothed, has peaks of 10 at 5.1 eV, 11 at 5.8 eV and 4.8 at 9.3 eV.", "The mean index rises by 0.1087 from 656 to 486 nm, for an Abbe number of 15.0, which doesn't count, since with phonons the crystal would absorb some of that light across its indirect gap.", "Sunlight (AM1.5G) offers 7.6 mA/cm² above the band gap of 2.39 eV, of which a film 500 nm thick on a mirror, with no reflection at its front, absorbs 1.6 by direct transitions. With only the radiative loss of a perfect absorber with that gap, a film's efficiency would be 3.0%. With so indirect a gap a real film also absorbs with a phonon's help, as silicon does, and could be far more efficient.", "Spin–orbit coupling, which is left out, narrows the band gap by 0.09 eV, but hardly changes the least direct one."]}, "run_times": {"this_property": ["HSE06 single point with band energies (6 atoms, 108 k-points, bands at 4 k-points): 15 s on 16 vCPUs (AMD EPYC).", "r²SCAN single point with independent-particle optics, 2 runs (6 atoms, 160 k-points): 9 s (1 k-point for the optics, 34 empty bands) and 4.3 min (46 empty bands) on 4 vCPUs (AMD EPYC).", "Together these used 22 vCPU-minutes."]}}